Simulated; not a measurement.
{"formula": "PdF3", "space_group": "Pnma", "property": "a calculation that gave no result", "of": {"calculation": "magnetocrystalline anisotropy", "settings": {"functional": "r2SCAN", "self-consistent": false}}, "method": {"name": "magnetocrystalline anisotropy, for the crystal as relaxed in r²SCAN", "program": "dft"}, "notes": ["The remaining notes are on the crystal's structure and ground state.", "Without a U, r²SCAN can turn an insulating oxide or halide with moments into a metal.", "r²SCAN can give a metal moments that are too large, or that the real one lacks, and can choose the wrong order."], "caution": "The crystal's structure or ground state is in some doubt; see the notes after the results.", "structure": {"cell": {"a": 5.515, "b": 7.572, "c": 5.12}, "sites": [["Pd", "4a", 0, 0, 0], ["F", "4c", 0.0359, 0.25, 0.1318], ["F", "8d", 0.1868, 0.0642, 0.6763]], "relaxed_in": "r²SCAN", "starting_structure": "a calculated one from the Alexandria database"}, "ground_state": {"method": "r²SCAN", "program": "dft", "energy_above_hull_meV_per_atom": 27, "magnetic_order": "ferromagnetic"}, "notes_on_the_results": {"notes": ["The anisotropy is not settled, since the spins' response to spin–orbit coupling could not be solved.", "The remaining notes are on the crystal's structure and ground state.", "The crystal lies 27 meV per atom above another structure of this formula, one from our own calculations in space group R-3.", "Another structure of this formula, one from the Materials Project in space group R-3c, lies 8 meV per atom below the crystal."]}, "run_times": {"this_calculation": ["r²SCAN single point with force-theorem magnetic anisotropy, stopped by an error (16 atoms, 192 k-points, spin-polarised): 48 s on 16 vCPUs (AMD EPYC)."]}}